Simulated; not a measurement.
{"formula": "MgIn2S4", "space_group": "I-42m", "property": "effective masses", "method": {"name": "r²SCAN+rVV10 without spin–orbit coupling or phonons, as the bare bands' conductivity masses, averaged over each edge's carriers at 300 K", "program": "The DFT code and BoltzTraP2 26.3.1", "known_error": "In our tests against HSE06 with spin–orbit coupling, r²SCAN's mean masses were 8% off for the electrons of 12 semiconductors and 13% off for the holes of nine, which were mostly too light."}, "notes": ["A carrier's mass is the harmonic mean over directions.", "The distance to the next band is the least at one k-point, among the states within 0.1 eV of the edge.", "Spin–orbit coupling on its heavy atoms can change the masses markedly.", "Spin–orbit coupling splits a degenerate valence top, and can make the holes' density-of-states mass lighter.", "The remaining notes are on the crystal's structure and ground state.", "The gap in r²SCAN+rVV10 is typically 20 to 30% too narrow, by our tests."], "structure": {"cell": {"a": 5.543, "c": 11.323}, "sites": [["Mg", "2a", 0, 0, 0], ["In", "4d", 0, 0.5, 0.25], ["S", "8i", 0.2378, 0.2378, 0.3831]], "relaxed_in": "r²SCAN+rVV10", "starting_structure": "a calculated one from the Alexandria database"}, "values": {"electron_mass_mₑ": 0.24, "electron_masses_by_direction_mₑ": {"in the ab plane": 0.23, "along c": 0.26}, "electron_density_of_states_mass_mₑ": 0.23, "effective_density_of_conduction_states_at_300_K_per_cm3": 2.8e+18, "conduction_bottom_at": "Γ", "distance_to_the_next_conduction_band_eV": 1.45, "hole_mass_mₑ": 1.1, "hole_masses_by_direction_mₑ": {"in the ab plane": 0.95, "along c": 1.5}, "hole_density_of_states_mass_mₑ": 3.4, "effective_density_of_valence_states_at_300_K_per_cm3": 1.6e+20, "valence_top_at": "Γ", "distance_to_the_next_valence_band_eV": 0.0}, "ground_state": {"method": "r²SCAN+rVV10", "program": "dft", "energy_above_hull_meV_per_atom": 60, "magnetic_order": "none"}, "notes_on_the_results": {"notes": ["Two bands meet at the valence top, to within 5 meV.", "The remaining notes are on the crystal's structure and ground state.", "The crystal lies 60 meV per atom above another structure of this formula, one from the Materials Project in space group Fd-3m."]}, "run_times": {"this_property": ["r²SCAN+rVV10 single point with band energies (7 atoms, 75 k-points, bands at 38 k-points): 10 s on 4 vCPUs (AMD EPYC).", "r²SCAN+rVV10 single point with band energies, 5 runs (7 atoms, 75 k-points): from 7 s (bands at 226 k-points) to 13 s (bands at 320 k-points) on 16 vCPUs (AMD EPYC), summing to 50 s.", "BoltzTraP2, band interpolation and Boltzmann transport (7 atoms, 4 bands, 674 irreducible k-points): 20 s on 4 vCPUs (AMD EPYC).", "Together these used 15 vCPU-minutes."]}}